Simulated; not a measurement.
{"fragment": "CH", "formula": "CH", "face": "Ru(0001)", "about": "Part of a network of reactions for the thermal atomic layer deposition of Ru on itself. The slab was cut from the crystal at rev-vdW-DF2's lattice (a = 2.711, c = 4.276 Å), and is 6.4 Å thick, with its lowest 50% of atoms held. In rev-vdW-DF2's tests of this slab with Cl, CO and an adatom, a finer k-mesh than the energies' moved an energy of adsorption by up to 0.01 eV (0.5%), a wider cell (where the site was the same) by 0.01 eV (0.6%), and more held layers by 0.07 eV (3.3%), where the percentages are of those energies' mean size.", "method": "Plane-wave PAW DFT. rev-vdW-DF2 made the structures and vibrations, from starts that learned potentials proposed, and r²SCAN+rVV10, optB88-vdW and RPBE are single points on those structures. optB88-vdW is close kin to rev-vdW-DF2, so their agreement shows little, and RPBE has no dispersion, so it binds large fragments too weakly. A star marks what is adsorbed. Each fragment is alone in its cell on a clean face, where a film that grows is crowded and rough. Energies are electronic, with no zero-point energy unless they say so. The slab is Ru64, with its lowest 32 atoms held, in a cell of 1.02 nm² by 22.5 Å, with a dipole correction. Its k-mesh is 2×2 shifted for structures and 3×3 shifted for energies, which are extrapolated from a Gaussian smearing of 0.2 eV. Each energy had a search for lower electronic states. rev-vdW-DF2's also tested for a magnet, and the other methods have spin only where it found one. Free molecules and solids were relaxed in rev-vdW-DF2 too, in cells and meshes of their own, and each method has one cutoff for them and the slab. Atoms count as bonded within 1.22 times the sum of their covalent radii plus 0.1 Å, and hollows of different stacking aren't told apart. Wavenumbers are with the slab held still, so by the reduced mass the stretch of a bond to one of its atoms is too low, by up to about half where that atom is much the lighter.", "search": "The learned potential PET-MAD relaxed 32 starts, which were made by docking it at random sites. It then tried 16 changes to the lowest. Another learned potential relaxed 48 more starts. DFT relaxed 2 of the proposed structures.", "known_errors": ["Against 9 binding energies of H, O and small molecules on Ru, Rh and Ir, derived from measurements, the mean absolute error was 0.33 eV (29% of the mean size) in rev-vdW-DF2, 0.49 (43%) in r²SCAN+rVV10, 0.33 (29%) in optB88-vdW and 0.29 (25%) in RPBE. In rev-vdW-DF2, all of them were too strong. RPBE's error is mostly that of NH₃ and two alkanes, which it binds too weakly or not at all. In rev-vdW-DF2, 7 differences between them of over 0.2 eV (0.61 on average) were 25% off, and 100% had the right sign. So rev-vdW-DF2 missed our pass mark (0.2 eV and 25%, with differences under 50% off and 85% right in sign). Trends between faces are barely tested. No measured case had a halogen, a precursor or a large ligand, or was on Mo or a compound.", "A random 75 early fragments were searched again, about three times as hard and from another seed. In rev-vdW-DF2 that found a state over 0.1 eV lower (3% of a mean formation energy) in 6 of them, by at most 0.8 eV. The larger ones among them had had about 50 to 65 starts on PET-MAD, where later ones have 112."], "formation_energy_eV": {"reaction": "CH4(g) → CH* + 1.5 H2(g)", "rev-vdW-DF2": 0.43, "r²SCAN+rVV10": 0.44, "optB88-vdW": 0.49, "RPBE": 0.87, "range": "0.44 eV, 79% of their mean size (0.06 eV without RPBE)", "signs": "agree"}, "in_rev-vdW-DF2": {"bonded": "C to 3 Ru", "bonds_to_the_slab_Å": {"C1–Ru(s)": [2.01, 2.01, 2.01]}, "own_bonds_Å": {"C1–H2": 1.1}, "bader_charge_e": -0.51, "bader_charges_e": {"C1": -0.6, "H2": 0.09}, "work_function_eV": {"clean": 5.3, "with_it": 5.15}, "d_band_centre_of_the_bonded_atoms_when_clean_eV": -1.46, "largest_move_of_a_slab_atom_Å": 0.12, "wavenumbers_cm-1": "421 422 551 629 634 2952", "poses_and_their_eV_above_it_on_the_structures_mesh": [["C to 3 Ru", 0.0], ["C to 3 Ru", 0.38]], "structure_Å": "C1 0.00 0.00 1.20; H2 -0.01 0.01 2.30; Ru(s) -1.44 -0.83 0.07; Ru(s) 0.00 1.66 0.07; Ru(s) 1.44 -0.83 0.07"}, "run_times": ["a search for a fragment's poses with the learned potential PET-MAD (66 atoms): 58 s on 16 vCPUs (AMD EPYC).", "relaxations with a learned potential, and not DFT (66 atoms): 4 s on one shared H100.", "rev-vdW-DF2 relaxation of a slab, 3 runs (64 to 66 atoms): 29 to 43 s each on 16 vCPUs (AMD EPYC).", "rev-vdW-DF2 single point on a slab, with a search for lower electronic states, 3 runs (64 to 66 atoms): 16 to 310 s each on 16 vCPUs (AMD EPYC).", "r²SCAN+rVV10 single point on a slab, with a search for lower electronic states, 2 runs (64 to 66 atoms): 109 to 130 s each on 16 vCPUs (AMD EPYC).", "optB88-vdW single point on a slab, with a search for lower electronic states, 2 runs (64 to 66 atoms): 32 to 38 s each on 16 vCPUs (AMD EPYC).", "RPBE single point on a slab, with a search for lower electronic states, 2 runs (64 to 66 atoms): 24 to 32 s each on 16 vCPUs (AMD EPYC).", "rev-vdW-DF2 force constants of an adsorbate by finite differences in the DFT code (66 atoms): 125 s on 16 vCPUs (AMD EPYC)."]}